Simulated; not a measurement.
{"formula": "BaGaAsO", "space_group": "P6_3mc", "property": "large polarons", "method": {"name": "r²SCAN, by Fröhlich's model and Feynman's solution of it, from the band masses, the Born charges and the vibrations at Γ", "program": "dft", "known_error": "In our tests on six simple semiconductors and halides, the electrons' coupling lay within 20% of the value that follows from measurements in five (listed by Devreese, arXiv:cond-mat/0004497) and was half of it in CuCl (whose measured phonon we took from memory), and holes, edges of d or f bands and compounds of Pb, Bi or Po weren't tested."}, "notes": ["Spin–orbit coupling is left out. Where an edge is made of the levels of As, other than s levels, it can change that carrier's mass severalfold, and the other values change with the mass.", "Masses are in electron masses, at the polar phonons' energy from each band edge, and α is the Fröhlich coupling. The model leaves out short-range forces, which can trap a carrier whatever its α.", "The remaining notes are on the crystal's structure and ground state.", "The gap in r²SCAN is typically 20 to 30% too narrow, by our tests."], "caution": "Some of these results are doubtful; see the notes after them.", "structure": {"cell": {"a": 4.153, "c": 12.34}, "sites": [["Ba", "2b", "1/3", "2/3", 0], ["Ga", "2a", 0, 0, 0.222], ["As", "2b", "1/3", "2/3", 0.2901], ["O", "2a", 0, 0, 0.0718]], "relaxed_in": "r²SCAN", "starting_structure": "a guess, made by putting other elements into another crystal's structure, and relaxing or resizing it with learned potentials"}, "values": {"electron_frohlich_coupling": 0.528, "electron_polaron_binding_meV": 19, "electron_polaron_mass_m_e": null, "hole_frohlich_coupling": 0.928, "hole_polaron_binding_meV": 33, "hole_polaron_mass_m_e": 0.7, "mean_longitudinal_polar_phonon_meV": 35}, "ground_state": {"method": "r²SCAN", "program": "dft", "energy_above_hull_meV_per_atom": 0, "magnetic_order": "none"}, "notes_on_the_results": {"notes": ["ε∞ is 7.68 and ε₀ is 13.6, and 1/ε∞ − 1/ε₀, as a mean over directions, is 0.0592. The longitudinal polar modes that screen most lie between 17 and 75 meV. One mean stands for them only roughly.", "Electrons, at Γ: the conductivity mass is 0.12, and α uses ⟨√m⟩² = 0.16, over 2 bands. Summed over the polar modes, α is 0.53, and with a mean phonon of 35 meV the length √(ħ/2mω) is 26.2 Å. The polaron is bound by 18.7 meV, and its mass is 0.13. With the band's anisotropy, the coupling adds to the polaron's mass, to first order, as α = 0.68 would in a round band. By direction and band, the masses run from about 0.078 to 2.3 or more, so one mass stands for them only roughly. The conductivity mass and the polaron's mass are unsure, since they depend on how the band is interpolated and averaged between the calculated directions. So the polaron's mass counts as no value.", "Holes, at Γ: the conductivity mass is 0.58, and α uses ⟨√m⟩² = 0.52, over 2 bands. Summed over the polar modes, α is 0.93, and with a mean phonon of 35 meV the length √(ħ/2mω) is 14.3 Å. The polaron is bound by 33.1 meV, and its mass is 0.70. With the band's anisotropy, the coupling adds to the polaron's mass, to first order, as α = 1.08 would in a round band. By direction and band, the masses run from about 0.084 to 3.0 or more, so one mass stands for them only roughly.", "Each band within 0.12 eV of an edge is calculated out to 0.4 Å⁻¹ from it, and interpolated smoothly between the calculated directions. The conductivity mass is from the carriers' mean squared speed in those bands, by Boltzmann's weights. Their kT is set to two fifths of the phonons' energy, so that a parabolic band's current would be carried at that energy.", "For the coupling and the range of masses, a band is taken as a parabola in each direction, which understates α and the polaron's mass where it flattens further out. Where it doesn't reach the phonons' energy, the parabola is fitted where it comes nearest to that, and is rough. In the coupling, a split-off band counts by its Boltzmann factor at 300 K, or is left out if it's over 0.04 eV away and flat in some direction. A polaron's mass is the conductivity mass times the factor that Feynman's whole solution gives for the ellipsoid that best fits its band.", "With so narrow a calculated gap, ε∞ and a light band's mass can be far off, and the polarons' values with them."]}, "run_times": {"this_property": ["r²SCAN DFPT Γ-point phonons, permittivity and Born charges with their ground state (8 atoms, 192 k-points, 980-point k-mesh for the density and further k-points of its own for the field's response): 79 s on 16 vCPUs (AMD EPYC).", "r²SCAN single point with band energies (8 atoms, 72 k-points, bands at 42 k-points): 13 s on 4 vCPUs (AMD EPYC).", "r²SCAN single point with band energies (8 atoms, 72 k-points, bands at 169 k-points): 68 s on 4 vCPUs (Intel Xeon).", "Together these used 26 vCPU-minutes."]}}